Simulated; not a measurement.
{"formula": "SiAs4Se8", "space_group": "F-43m", "property": "point defect", "of": {"defect": "Sn on As's site"}, "method": {"name": "r²SCAN+rVV10 supercell at one k-point, searched from several starting structures in PBEsol, corrected for its size, and set against HSE06's band edges", "program": "VASP 6.6.1, with our DFT code for the band edges and the permittivity, and pydefect 0.10.1 for the correction"}, "notes": ["Charges from +1 to −1 were calculated, in a supercell of 52 atoms whose images lie 10.9 Å apart. There, at one mean-value k-point, away from Γ, VASP relaxed nine defect structures with PBEsol, and then, with r²SCAN+rVV10, the best at each charge that the defect held. A relaxation stops, often at its first step in the second functional, once it is predicted to gain under 4 meV more in the first or 8 meV in the second, and that gain is counted. One that runs out of steps may have up to 50 meV left. The size correction (after Kumagai and Oba) uses a static permittivity of 28."], "caution": "Some of these results are doubtful; see the notes after them.", "values": {"host_band_gap_eV": 1.03, "stable_charges": [1, 0, -1], "transition_levels": [{"charges": "+1/0", "above_valence_band_eV": 0.57, "below_conduction_band_eV": 0.46}, {"charges": "0/-1", "above_valence_band_eV": 0.71, "below_conduction_band_eV": 0.32}], "formation_energy_with_fermi_level_at_valence_band_top_eV": {"+1": -0.15, "0": 0.42, "-1": 1.13}, "formation_energy_with_fermi_level_in_mid_gap_eV": 0.37, "growth_for_these_energies": {"favours_the_defect": "most", "chemical_potentials_from_elements_at_0_K_eV": {"Sn": -0.87, "As": 0.0}, "in_equilibrium_with": ["the phases into which the crystal would decompose, in its place", "elemental As", "solid As₂Se₃ from the Materials Project", "solid SnSe₂ from the Materials Project"]}, "unpaired_electrons": {"+1": 0, "0": 1, "-1": 0}, "capture_of_a_carrier": {"charge_before": -1, "captures": "hole", "zero_phonon_line_eV": 0.71, "relaxation_energy_eV": 0.21, "mean_phonon_energy_meV": 23, "huang_rhys_factor": 9.0, "classical_barrier_to_nonradiative_capture_eV": 0.3, "emission_peak_if_radiative_eV": 0.5, "emission_width_at_300_K_eV": 0.25}}, "structure": {"cell": {"a": 10.911}, "sites": [["Si", "4a", 0, 0, 0], ["As", "16e", 0.3853, 0.3853, 0.3853], ["Se", "16e", 0.1207, 0.1207, 0.1207], ["Se", "16e", 0.6193, 0.6193, 0.6193]], "relaxed_in": "r²SCAN+rVV10", "starting_structure": "a calculated one from the Open Quantum Materials Database"}, "ground_state": {"method": "r²SCAN+rVV10", "program": "our DFT code", "energy_above_hull_meV_per_atom": 49, "magnetic_order": "none"}, "notes_on_the_results": {"notes": ["Aligned by the mean electrostatic potential, HSE06's valence-band top lies 0.15 eV below r²SCAN+rVV10's, and its conduction-band bottom 0.18 eV above r²SCAN+rVV10's, whose gap is 0.69 eV with the supercell's settings. Unless it is said below, a deep level stays put while those edges move, so its depth changes by that edge's shift.", "At a charge of −1, it has 6 Se at 2.84 to 2.94 Å, where As had 6 Se at 2.56 to 2.89 Å, and lies 0.3 Å off the site. At a charge of 0, with one unpaired electron, it has 6 Se at 2.75 to 2.89 Å, where As had 6 Se at 2.56 to 2.89 Å. At a charge of +1, it has 6 Se at 2.69 to 2.83 Å, where As had 6 Se at 2.56 to 2.89 Å.", "These energies put the crystal 49 meV per atom above its competing phases of other formulas, so it is taken as level with them, which narrows the chemical potentials' range or fixes them.", "At a charge of −1 the defect can capture a hole from the valence-band top, which frees 0.71 eV. The atoms then move, by 3.0 amu^½ Å in mass-weighted distance, and give 0.21 eV to phonons, so the emission peaks at 0.50 eV. Of that relaxation, 0.07 eV is the correction for the cell's size, mostly for the ions' polarisation beyond it. The motion and its forces are only those within the cell. By the forces that set off that motion, the phonons' mean energy is 23 meV, and so the Huang–Rhys factor is 9.0. That makes the band 0.17 eV wide at half its height in the cold, and 0.25 eV at 300 K. The two states' parabolas cross 0.30 eV up, which is the classical barrier to capture without light. Any error in HSE06's gap passes into these energies. Stiff modes rule the phonons' mean energy, so the Huang–Rhys factor is a lower bound. In our tests in GaN, this method's emission peaks were 0.15 to 0.9 eV too low.", "With the Fermi level less than 0.15 eV above the valence-band top its energy is below zero, so it would form until it had pushed the Fermi level back.", "The charge 0 is stable by only 0.07 eV, which is within this method's error, so it may not be stable at all. Only the nearest neighbours are listed, so longer bonds may be left out.", "The remaining notes are on the crystal's structure and ground state.", "At its size, the gap in r²SCAN+rVV10 is typically 20 to 40% too narrow, by our tests, and can be under half the real one."], "on_the_method": {"known_error": "Twenty donors' levels were 0.15 eV from measured ones on average, but the seven deeper than 0.1 eV were 0.4 off and the worst 1.4; formation energies were 0.5 eV off for Schottky and Frenkel pairs, nearly all in halides, and a like calculation of neutral oxygen vacancies was 0.8 eV off."}}, "run_times": {"this_property": ["Our DFT code, r²SCAN single point, 2 runs (13 atoms): 17 s (5×5×5 k-mesh) and 18 s (3×3×3 k-mesh) on 4 vCPUs (Intel Xeon Platinum 8259CL).", "Our DFT code, r²SCAN single point with band energies, 2 runs (13 atoms, 4×4×4 k-mesh): 17 s (bands at 21 k-points) and 30 s (bands at 34 k-points) on 4 vCPUs.", "Our DFT code, HSE06 single point (13 atoms, 4×4×4 k-mesh): 64 s on 16 vCPUs (AMD EPYC).", "Our DFT code, r²SCAN single point with band energies (13 atoms, 4×4×4 k-mesh, bands at 4 k-points): 14 s on 4 vCPUs (AMD EPYC).", "Our DFT code, r²SCAN DFPT Γ-point phonons, permittivity and Born charges with their ground state (13 atoms, 4×4×4 k-mesh, 6×6×6 k-mesh for the density and further k-points of its own for the field's response): 80 s on 16 vCPUs (AMD EPYC).", "pydefect, finite-size charge corrections, 9 runs: 2 to 3 s each on 4 vCPUs (AMD EPYC), summing to 20 s.", "Its runs, timed or not, include those on the perfect crystal, and any on an element, but not those behind its hull of competing phases."]}}